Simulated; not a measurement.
{"formula": "Ba2UVO6", "space_group": "R-3m", "property": "refractive index and optical absorption", "method": {"name": "r²SCAN+U by independent particles, moved to HSE06's gap, without excitons, local fields, phonons or spin–orbit coupling", "program": "dft", "known_error": "We have no test on magnets, and in our tests on 54 other crystals with direct gaps over 1.2 eV, it missed the refractive index measured below the gap by 3% on average."}, "notes": ["In a magnet one shift for all transitions is crude, and those within an ion's own shell, which colour many such crystals, are missing. With uranium, spin–orbit coupling could lower the edge by anything from almost nothing to about 1.2 eV, and no value from this spectrum is corrected for that. If p, d or f levels of uranium form a band edge, spin–orbit coupling mixes them, which can brighten a weak or forbidden transition, though not one that parity forbids. r²SCAN+U misplaces the f levels of uranium, so the transitions from or to them are unreliable.", "Spin–orbit coupling, which is left out, splits a partly filled f shell, and may change the gap and this spectrum markedly.", "HSE06 can hold up moments and open a false gap in a compound that is really a metal, as many with one d electron or a mixed valence are.", "The onsets share the error of HSE06's gap. We have no test on such magnets, and in our tests on four magnetic dioxides of actinides HSE06 missed the measured gap by 0.3 eV on average.", "Coordinates of k are in the reciprocal axes of the conventional cell.", "The remaining notes are on the crystal's structure and ground state.", "The ground state's moments on uranium are the spins alone, without the orbital moments that spin–orbit coupling brings. The real moments on uranium, and their order, may be quite different, or they may vanish.", "In our tests on oxides, the gap in r²SCAN with a U missed measured ones by 0.5 eV on average, and was about as often too wide as too narrow.", "r²SCAN+U can choose the wrong magnetic order, or give one to a crystal that really has none.", "With a U, an order of the d orbitals can distort a crystal far more than it really does."], "caution": "Some of these results are doubtful; see the notes after them.", "structure": {"cell": {"a": 5.905, "c": 14.566}, "sites": [["Ba", "6c", 0, 0, 0.249], ["U", "3a", 0, 0, 0], ["V", "3b", 0, 0, 0.5], ["O", "18h", 0.162, 0.838, 0.5811]], "relaxed_in": "r²SCAN+U (U = 1 eV on uranium and 1 eV on V)", "starting_structure": "a calculated one from the Alexandria database"}, "values": {"refractive_index_at_long_wavelengths": 2.14, "electronic_permittivity": 4.56, "refractive_index_at_589_nm": 2.22, "refractive_index_at_589_nm_by_polarisation": {"across c": 2.22, "along c": 2.21}, "abbe_number": null, "onset_of_direct_absorption_at_1_per_μm_eV": 2.81, "onset_above_band_gap_eV": 0.53, "onset_of_direct_absorption_at_10_per_μm_eV": 3.52, "direct_absorption_at_589_nm_per_μm": 0, "efficiency_of_an_ideal_solar_cell_0.5_μm_thick_by_direct_absorption_percent": 5.0}, "ground_state": {"method": "r²SCAN+U", "program": "dft", "energy_above_hull_meV_per_atom": 0, "magnetic_order": "ferromagnetic", "kind_of_order_is_decided_in_this_method": false}, "notes_on_the_results": {"notes": ["Every transition is moved up by 1.38 eV, which makes the least direct gap 2.81 eV, as in HSE06. The band gap in HSE06 is 2.29 eV, and without phonons nothing is absorbed between the two.", "The transition across r²SCAN+U's least direct gap, at the zone-boundary point k = (0.5, 0, 0.5), is forbidden or nearly so: its Kane energy 2|p|²/m is under 0.01 eV. No transition at that point up to 3.0 eV higher has a mean Kane energy of 1 eV.", "Up to 10 eV, the mean ε₂, smoothed by 0.1 eV, has peaks of 0.86 at 3.0 eV, 1.6 at 3.7 eV, 4.4 at 7.5 eV and 7.1 at 9.3 eV.", "The mean index rises by 0.0897 from 656 to 486 nm, for an Abbe number of 13.6, which doesn't count, since with phonons the crystal would absorb some of that light across its indirect gap.", "Sunlight (AM1.5G) offers 9.1 mA/cm² above the band gap of 2.29 eV, of which a film 500 nm thick on a mirror, with no reflection at its front, absorbs 2.8 by direct transitions. With only the radiative loss of a perfect absorber with that gap, a film's efficiency would be 5.0%. With so indirect a gap a real film also absorbs with a phonon's help, as silicon does, and could be far more efficient.", "The remaining notes are on the crystal's structure and ground state.", "The crystal's structure is within 0.1 Å of space group Fm-3m.", "The crystal's relaxation began in space group Fm-3m with 10 atoms in the primitive cell, and didn't keep that symmetry.", "The lowest calculated mixture of competing phases rests on the fitted energy of V, with which that metal's compounds are usually off by 0.1 eV for each of its atoms, and seldom by over 0.3. Alloys and other metal-rich compounds of V are left out in r²SCAN+U, and one of them might lower the mixture.", "The magnetic order is undecided, since the lowest states are too close to rank with confidence.", "The gap depends on the order: in r²SCAN+U and on the same k-points, another state, with opposed spins and no net moment, has a gap that is 0.38 eV wider."]}, "run_times": {"this_property": ["HSE06 single point with band energies, 2 runs (10 atoms, 4×4×4 k-mesh, bands at 1 k-point, spin-polarised): 60 to 92 s each on 16 vCPUs (AMD EPYC).", "PBEsol+U single point, 2 runs (10 atoms, 16 k-points, spin-polarised): 4 to 5 s each on 4 vCPUs (AMD EPYC).", "PBEsol+U search for the lowest filling of the orbitals (10 atoms, 16 k-points, spin-polarised, light settings): 38 s on 4 vCPUs (AMD EPYC).", "r²SCAN+U single point with independent-particle optics, 2 runs (10 atoms, 400 k-points, spin-polarised): 52 s (1 k-point for the optics, 41 empty bands) and 17 min (59 empty bands, k·p interpolation between the k-points) on 4 vCPUs (AMD EPYC).", "Together these used 1.9 vCPU-hours."]}}